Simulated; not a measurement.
{"formula": "NaNpMo2O8", "space_group": "I-4", "property": "magnetic ground state among collinear orders", "method": {"name": "r²SCAN", "program": "dft", "known_error": "On compounds of Ce, Yb and the actinides in our tests, it told rightly whether a magnet has a net moment or is an antiferromagnet in 29 of 41, and gave moments to 30 of 43 that have no magnetic order."}, "notes": ["The moments are spins alone, and a site's is that within a sphere whose radius is about 0.4 of its atom's shortest bond.", "The values with spin–orbit coupling rest on a further run, with no atom moved and the spins started along c. All the others leave it out. A small change in an actinide's spin doesn't show that the coupling matters little.", "A partly filled 5f shell has several states in r²SCAN, and a calculation can end in one that is up to 0.1 eV per atom above the lowest, with another gap and another ranking of the magnetic orders.", "The moments on neptunium are the spins alone, without the orbital moment, which opposes the spin and is usually as large or larger. The real moments on neptunium, and their order, may be quite different, or they may vanish.", "The fillings of the 5f orbitals in these states weren't compared, so some of the difference between them may not be a coupling of the spins.", "r²SCAN puts the filled 5f levels of neptunium too high and the empty ones too low, so the real gap may be much wider than r²SCAN's, as it was by 1.5 to 2 eV in our tests of three dioxides.", "With spin–orbit coupling a gap in r²SCAN is usually too narrow, so it needn't be nearer the real one than the gap without."], "caution": "Some of these results are doubtful; see the notes after them.", "values": {"magnetic_order": "antiferromagnetic", "kind_of_order_is_decided_in_this_method": true, "net_moment_μB_per_formula_unit": 0.0, "site_moments_μB": {"Np": [3.38, -3.38]}, "with_spin_orbit": {"sizes_of_spin_moments_μB": {"Np": 3.23}}, "without_it_on_the_same_k_points": {"sizes_of_spin_moments_μB": {"Np": 3.38}}, "list_of_orders": [{"order": "the ground state's order (spins opposed in all of the Np–Np pairs at 5.27 Å and half at 6.82 Å)", "energy_meV_per_magnetic_atom": -106}, {"order": "spins opposed in half of the Np–Np pairs at 5.27 Å and half at 6.82 Å", "energy_meV_per_magnetic_atom": -104}, {"order": "parallel spins", "energy_meV_per_magnetic_atom": 0}, {"order": "spins opposed in none of the Np–Np pairs at 5.27 Å and all at 6.82 Å", "energy_meV_per_magnetic_atom": 0.1}]}, "structure": {"cell": {"a": 5.28, "c": 11.451}, "sites": [["Na", "2a", 0, 0, 0], ["Np", "2c", 0, 0.5, 0.25], ["Mo", "2b", 0, 0, 0.5], ["Mo", "2d", 0, 0.5, 0.75], ["O", "8g", 0.1446, 0.2384, 0.4126], ["O", "8g", 0.155, 0.7412, 0.832]], "relaxed_in": "r²SCAN", "starting_structure": "a calculated one from the Open Quantum Materials Database"}, "ground_state": {"method": "r²SCAN", "program": "dft", "energy_above_hull_meV_per_atom": 0}, "notes_on_the_results": {"notes": ["By their coarse meshes of k-points, the list's energies can be several meV off.", "Spins are opposed in all of the Np–Np pairs at 5.28 Å and in half at 6.84 Å. The spins form alternating (110) layers, 3.7 Å apart.", "This is the lowest state found from four collinear starts. The list's distances and energies, per Np, are from rougher runs with fewer k-points, on the structure relaxed from parallel spins. With the two compared states relaxed and with the full k-points, this state lies 111 meV per Np below parallel spins.", "In its magnetic order, a distortion strains the crystal by up to 0.4% and shifts atoms by up to 0.02 Å, which is averaged out in the structure that is given."]}}